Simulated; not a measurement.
{"series": "Sn adatoms on metals' bcc (100) faces", "what_changes": "the substrate's metal", "about": "These values are gathered from the members' own records, and the series may have further members that aren't given here. A pair of members is compared in the methods that have both. The methods disagree on it if two put it in opposite orders, each by more than any stated margin, and it's otherwise too close to tell if one is within that margin. Signs are counted likewise. A percentage is null where the mean size is within the margin. Agreement between methods doesn't show that they're right.", "quantities": [{"quantity": "barrier for hopping, in the easiest direction, in eV", "methods_and_checks": ["Plane-wave PAW in the DFT code. Sites and paths were searched on a learned potential that was corrected to each member's first method, and were converged in every semilocal one, while any hybrid's values are single points. A barrier for hopping is the highest saddle on the lowest route that was found from the adatom's lowest site to a copy of it, less that site's energy. On flat faces, mostly of metals, r²SCAN+rVV10's barriers have a median error of 26% against 87 measurements, which misses our mark of 20%."], "members": [{"member": "Fe(100)", "RPBE": 0.663, "r²SCAN+rVV10": 0.962}, {"member": "Nb(100)", "r²SCAN+rVV10": 1.499, "PBEsol": 1.405, "RPBE": 1.329}, {"member": "Mo(100)", "note": "Its own record lists a doubt.", "PBEsol": 1.259, "r²SCAN+rVV10": 1.367, "RPBE": 1.201}, {"member": "Ta(100)", "r²SCAN+rVV10": 1.751, "PBEsol": 1.658, "RPBE": 1.481}, {"member": "W(100)", "note": "Its own record lists a doubt.", "r²SCAN+rVV10": 1.271, "PBEsol": 1.23, "RPBE": 1.022}], "agreement": {"margin": 0.02, "r²SCAN+rVV10 against RPBE": {"on_each_member's_sign": {"agree": 5, "disagree": 0}, "on_each_pair's_order": {"agree": 10, "disagree": 0}, "mean_difference": 0.231, "mean_absolute_difference_as_percent_of_the_mean_size": 20.3, "mean_absolute_difference_in_changes_between_members_as_percent_of_their_mean_size": 18.8}, "PBEsol against RPBE": {"on_each_member's_sign": {"agree": 4, "disagree": 0}, "on_each_pair's_order": {"agree": 6, "disagree": 0}, "mean_difference": 0.13, "mean_absolute_difference_as_percent_of_the_mean_size": 10.3, "mean_absolute_difference_in_changes_between_members_as_percent_of_their_mean_size": 36.6}}}, {"quantity": "barrier for exchange with a surface atom, in eV", "methods_and_checks": ["Plane-wave PAW in the DFT code. Sites and paths were searched on a learned potential that was corrected to each member's first method, and were converged in every semilocal one, while any hybrid's values are single points. In an exchange the adatom takes a surface atom's place, and that atom becomes the adatom. On flat faces, mostly of metals, r²SCAN+rVV10's barriers have a median error of 26% against 87 measurements, which misses our mark of 20%."], "members": [{"member": "Fe(100)", "RPBE": 0.704, "r²SCAN+rVV10": 1.084}, {"member": "Nb(100)", "r²SCAN+rVV10": 1.643, "PBEsol": 1.513, "RPBE": 1.499}, {"member": "Mo(100)", "note": "Its own record lists a doubt.", "PBEsol": 1.481, "r²SCAN+rVV10": 1.618, "RPBE": 1.425}, {"member": "Ta(100)", "r²SCAN+rVV10": 2.257, "PBEsol": 2.104, "RPBE": 2.025}, {"member": "W(100)", "note": "Its own record lists a doubt.", "r²SCAN+rVV10": 1.983, "PBEsol": 1.702, "RPBE": 1.692}], "agreement": {"margin": 0.02, "r²SCAN+rVV10 against RPBE": {"on_each_member's_sign": {"agree": 5, "disagree": 0}, "on_each_pair's_order": {"agree": 10, "disagree": 0}, "mean_difference": 0.248, "mean_absolute_difference_as_percent_of_the_mean_size": 16.9, "mean_absolute_difference_in_changes_between_members_as_percent_of_their_mean_size": 19.6}, "PBEsol against RPBE": {"on_each_member's_sign": {"agree": 4, "disagree": 0}, "on_each_pair's_order": {"agree": 6, "disagree": 0}, "mean_difference": 0.0398, "mean_absolute_difference_as_percent_of_the_mean_size": 2.4, "mean_absolute_difference_in_changes_between_members_as_percent_of_their_mean_size": 12.5}}}, {"quantity": "adsorption energy, in eV", "methods_and_checks": ["Plane-wave PAW in the DFT code. Sites and paths were searched on a learned potential that was corrected to each member's first method, and were converged in every semilocal one, while any hybrid's values are single points. An adsorption energy is from the clean slab and the free atom, and is negative where the atom binds. Against 26 measured adsorption energies of metal atoms, nearly all on metals, r²SCAN+rVV10's median error is 26% (0.53 eV; always guessing the measured median gives 15%), and it binds too strongly in 21. That misses our mark of 10%."], "members": [{"member": "Fe(100)", "RPBE": -3.672, "r²SCAN+rVV10": -4.484}, {"member": "Nb(100)", "r²SCAN+rVV10": -5.373, "PBEsol": -5.376, "RPBE": -4.425}, {"member": "Mo(100)", "note": "Its own record lists a doubt.", "PBEsol": -5.529, "r²SCAN+rVV10": -5.398, "RPBE": -4.476}, {"member": "Ta(100)", "r²SCAN+rVV10": -5.389, "PBEsol": -5.344, "RPBE": -4.417}, {"member": "W(100)", "note": "Its own record lists a doubt.", "r²SCAN+rVV10": -5.573, "PBEsol": -5.544, "RPBE": -4.544}], "agreement": {"margin": 0.02, "all methods": {"on_each_member's_sign": {"agree": 5, "disagree": 0}, "on_each_pair's_order": {"agree": 7, "disagree": 0, "too_close_to_tell": 3}}, "r²SCAN+rVV10 against RPBE": {"on_each_member's_sign": {"agree": 5, "disagree": 0}, "on_each_pair's_order": {"agree": 8, "disagree": 0, "too_close_to_tell": 2}, "mean_difference": -0.937, "mean_absolute_difference_as_percent_of_the_mean_size": 21.7, "mean_absolute_difference_in_changes_between_members_as_percent_of_their_mean_size": 26.8}, "PBEsol against RPBE": {"on_each_member's_sign": {"agree": 4, "disagree": 0}, "on_each_pair's_order": {"agree": 4, "disagree": 0, "too_close_to_tell": 2}, "mean_difference": -0.983, "mean_absolute_difference_as_percent_of_the_mean_size": 22.0, "mean_absolute_difference_in_changes_between_members_as_percent_of_their_mean_size": 98.8}}}]}